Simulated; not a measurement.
{"formula": "Gd2Mo2O7", "space_group": "I4_1/a", "property": "phonon spectrum", "method": {"name": "harmonic phonons by finite displacements in r²SCAN+U", "program": "The DFT code for the forces and phonopy 4.13 for the interpolation, with our own scripts for the force constants and sums", "known_error": "In our tests of r²SCAN on magnetic insulators, mostly with a U, the highest optical frequency at Γ, without any longitudinal shift, was typically 1% from the measured one and at worst 35% (17 crystals), and the entropy, which lacks the spins' part, up to 22% too low (4)."}, "notes": ["The force constants are from frozen waves at 4 distinct wavevectors, on a superlattice that is at least 14 Å across.", "The LO–TO splitting is from Born charges and ε∞ found by perturbation theory with PBEsol+U, on the crystal as relaxed in PBEsol+U, with a U of 4.38 eV on Mo, so the longitudinal modes and the highest frequency are less sure than the rest.", "The sums over the modes are given whether or not the crystal survives to each temperature, and leave out anharmonicity, thermal expansion and the spins' part.", "An instability between the calculated wavevectors could be missed, as could a weak one to a uniform strain.", "The Debye temperature is that of a Debye spectrum with the same mean frequency, and can lie far from the usual one, which rests on the sound waves.", "The dispersion's lines are in the reciprocal axes of the conventional cell, and run from Γ up to the wave that doubles the primitive cell. A point with * is interpolated, which is least sure for the lowest branches, and can make a real mode imaginary. At ζ = 0 the longitudinal modes have their shift for that direction.", "Wavevectors q are in the reciprocal axes of the conventional cell.", "The remaining notes are on the crystal's structure and ground state.", "The gap in r²SCAN+U may be too narrow, but a U on Mo or W can also open a gap in a crystal that is really a metal.", "r²SCAN+U can choose the wrong magnetic order, or give one to a crystal that really has none.", "With a U, an order of the d orbitals can distort a crystal far more than it really does."], "caution": "Some of these results are doubtful; see the notes after them.", "structure": {"origin_choice": 2, "cell": {"a": 7.346, "c": 10.361}, "sites": [["Gd", "8c", 0, 0, 0], ["Mo", "8d", 0, 0, 0.5], ["O", "4a", 0, 0.25, 0.125], ["O", "8e", 0, 0.25, 0.4153], ["O", "16f", 0.2086, 0.0366, 0.6328]], "relaxed_in": "r²SCAN+U (U = 2.7 eV on Mo)", "starting_structure": "a calculated one from the Materials Project"}, "values": {"has_imaginary_modes": false, "highest_frequency_cm-1": 736, "optical_frequencies_at_gamma_cm-1": [49, 49, 53, 79, 83, 103, 103, 105, 131, 131, 132, 155, 155, 160, 180, 210, 217, 217, 229, 229, 233, 242, 248, 268, 268, 281, 293, 299, 307, 307, 316, 318, 318, 328, 355, 358, 372, 372, 389, 393, 400, 400, 416, 433, 433, 433, 453, 498, 519, 519, 529, 537, 537, 538, 561, 561, 588, 591, 591, 598, 722, 725, 725], "frequencies_at_zone_boundary_cm-1": {"q = (1/2, 0, 1/2)": [51, 58, 63, 65, 78, 83, 98, 115, 118, 120, 122, 131, 148, 154, 164, 170, 180, 182, 188, 197, 206, 214, 222, 224, 233, 250, 256, 270, 272, 279, 287, 301, 302, 315, 321, 328, 329, 348, 362, 377, 379, 386, 402, 409, 415, 415, 416, 424, 428, 441, 495, 496, 529, 545, 551, 563, 564, 583, 589, 593, 595, 602, 658, 725, 727, 727], "q = (1/2, 1/2, 0)": [57, 57, 67, 67, 87, 87, 102, 102, 116, 116, 137, 137, 162, 162, 177, 177, 182, 182, 186, 186, 193, 193, 204, 204, 259, 259, 264, 264, 268, 268, 280, 280, 308, 308, 320, 320, 336, 336, 363, 363, 386, 386, 403, 403, 413, 413, 421, 421, 433, 433, 492, 492, 543, 543, 561, 561, 575, 575, 595, 595, 598, 598, 693, 693, 731, 731], "q = (0, 0, 1)": [60, 60, 76, 76, 79, 79, 106, 106, 118, 118, 131, 131, 160, 160, 180, 180, 182, 182, 188, 188, 199, 199, 201, 201, 257, 257, 264, 264, 274, 274, 286, 286, 287, 287, 345, 345, 350, 350, 360, 360, 392, 392, 398, 398, 406, 406, 420, 420, 426, 426, 494, 494, 544, 544, 548, 548, 573, 573, 595, 595, 601, 601, 692, 692, 733, 733]}, "dispersion_cm-1": {"(ζ, 0, 0)": {"ζ = 0": [0, 0, 0, 49, 52, 53, 79, 83, 103, 105, 117, 131, 132, 136, 155, 159, 160, 180, 210, 217, 217, 229, 233, 240, 242, 248, 267, 268, 281, 293, 299, 307, 316, 317, 318, 318, 328, 355, 358, 372, 389, 393, 400, 400, 406, 416, 433, 433, 453, 485, 498, 519, 529, 537, 537, 538, 561, 561, 588, 589, 591, 598, 654, 722, 725, 725], "ζ = 1/2*": [56, 58, 61, 68, 74, 85, 94, 111, 120, 125, 130, 135, 145, 153, 156, 166, 170, 186, 193, 194, 208, 210, 221, 226, 236, 254, 261, 269, 272, 276, 290, 299, 310, 312, 314, 327, 342, 343, 357, 372, 378, 395, 398, 407, 409, 412, 420, 429, 433, 433, 497, 499, 536, 542, 551, 554, 567, 584, 589, 593, 596, 600, 667, 714, 727, 732], "ζ = 1": [60, 60, 76, 76, 79, 79, 106, 106, 118, 118, 131, 131, 160, 160, 180, 180, 182, 182, 188, 188, 199, 199, 201, 201, 257, 257, 264, 264, 274, 274, 286, 286, 287, 287, 345, 345, 350, 350, 360, 360, 392, 392, 398, 398, 406, 406, 420, 420, 426, 426, 494, 494, 544, 544, 548, 548, 573, 573, 595, 595, 601, 601, 692, 692, 733, 733]}, "(ζ, ζ, 0)": {"ζ = 0": [0, 0, 0, 49, 52, 53, 79, 83, 103, 105, 117, 131, 132, 136, 155, 159, 160, 180, 210, 217, 217, 229, 233, 240, 242, 248, 267, 268, 281, 293, 299, 307, 316, 317, 318, 318, 328, 355, 358, 372, 389, 393, 400, 400, 406, 416, 433, 433, 453, 485, 498, 519, 529, 537, 537, 538, 561, 561, 588, 589, 591, 598, 654, 722, 725, 725], "ζ = 1/4*": [46, 49, 59, 59, 60, 81, 95, 97, 113, 115, 129, 131, 140, 153, 154, 159, 166, 181, 194, 202, 210, 219, 222, 227, 242, 243, 258, 277, 284, 287, 294, 295, 304, 309, 317, 324, 332, 350, 351, 375, 386, 393, 399, 402, 404, 417, 425, 429, 439, 450, 502, 505, 539, 540, 544, 553, 566, 577, 586, 594, 594, 600, 666, 717, 726, 729], "ζ = 1/2": [57, 57, 67, 67, 87, 87, 102, 102, 116, 116, 137, 137, 162, 162, 177, 177, 182, 182, 186, 186, 193, 193, 204, 204, 259, 259, 264, 264, 268, 268, 280, 280, 308, 308, 320, 320, 336, 336, 363, 363, 386, 386, 403, 403, 413, 413, 421, 421, 433, 433, 492, 492, 543, 543, 561, 561, 575, 575, 595, 595, 598, 598, 693, 693, 731, 731]}, "(0, 0, ζ)": {"ζ = 0": [0, 0, 0, 49, 49, 53, 83, 88, 103, 103, 123, 131, 131, 137, 155, 155, 160, 187, 210, 217, 217, 229, 229, 233, 248, 248, 267, 267, 281, 293, 299, 307, 307, 316, 318, 318, 328, 358, 372, 372, 389, 393, 400, 400, 406, 431, 433, 433, 433, 484, 498, 519, 519, 537, 537, 538, 561, 561, 588, 591, 591, 598, 651, 722, 725, 725], "ζ = 1/2*": [42, 42, 61, 61, 64, 83, 94, 98, 110, 110, 131, 131, 142, 150, 153, 153, 172, 183, 200, 200, 209, 219, 220, 220, 250, 257, 262, 262, 272, 280, 286, 296, 296, 314, 333, 337, 337, 367, 370, 370, 385, 387, 397, 397, 404, 419, 426, 429, 429, 449, 500, 500, 529, 545, 545, 548, 568, 568, 588, 597, 597, 599, 661, 717, 729, 729], "ζ = 1": [60, 60, 76, 76, 79, 79, 106, 106, 118, 118, 131, 131, 160, 160, 180, 180, 182, 182, 188, 188, 199, 199, 201, 201, 257, 257, 264, 264, 274, 274, 286, 286, 287, 287, 345, 345, 350, 350, 360, 360, 392, 392, 398, 398, 406, 406, 420, 420, 426, 426, 494, 494, 544, 544, 548, 548, 573, 573, 595, 595, 601, 601, 692, 692, 733, 733]}}, "density_of_states": {"bin_width_cm-1": 40, "percent_of_modes": [0, 7, 6, 8, 8, 7, 8, 7, 6, 7, 10, 1, 3, 6, 8, 1, 1, 1, 3]}, "mean_frequency_cm-1": 331, "mean_frequency_by_element_cm-1": {"Gd": 118, "Mo": 241, "O": 417}, "debye_temperature_of_the_mean_frequency_K": 634, "widest_gap_cm-1": 49, "branch_groups": [{"branches": 62, "range_cm-1": [0, 602], "kinetic_energy_percent": {"O": 62, "Gd": 19, "Mo": 19}}, {"branches": 4, "range_cm-1": [651, 736], "kinetic_energy_percent": {"O": 96}}], "zero_point_energy_meV_per_atom": 61.5, "vibrational_free_energy_meV_per_atom": {"50 K": 61, "100 K": 59, "200 K": 49, "298 K": 31, "600 K": -62, "1000 K": -241}, "vibrational_entropy_J_per_K_mol_atoms": {"50 K": 1.7, "100 K": 5.7, "200 K": 14.1, "298 K": 21.3, "600 K": 36.6, "1000 K": 48.8}, "isochoric_heat_capacity_J_per_K_mol_atoms": {"50 K": 3.4, "100 K": 8.5, "200 K": 15.9, "298 K": 19.7, "600 K": 23.4, "1000 K": 24.3}, "isochoric_specific_heat_at_298_K_J_per_g_K": 0.35, "mean_on_site_force_constant_N_per_m": {"Gd": 183, "Mo": 408, "O": 188}, "rms_displacement_along_one_axis_at_298_K_Å": {"Gd": 0.082, "Mo": 0.055, "O": 0.078}, "rms_displacement_along_one_axis_at_0_K_Å": {"Gd": 0.034, "Mo": 0.031, "O": 0.056}, "rms_displacement_by_axis_at_298_K_Å": {"Gd": {"c": 0.083, "perpendicular to c": 0.082}, "Mo": {"c": 0.054, "perpendicular to c": 0.055}, "O": {"c": 0.078, "perpendicular to c": 0.078}}}, "ground_state": {"method": "r²SCAN+U", "program": "dft", "energy_above_hull_meV_per_atom": 0, "magnetic_order": "ferromagnetic"}, "notes_on_the_results": {"notes": ["The optical frequencies at Γ are without the shift of the longitudinal modes, which takes none above the highest.", "The zone's boundary is listed only where a wave doubles the cell. The softest mode there has 98% of its kinetic energy on Gd. Gd moves furthest.", "The forces are those of its calculated ferromagnetic order at 0 K.", "Its d or f orbitals are ordered, and how its modes split depends on which of their states the search found.", "The remaining notes are on the crystal's structure and ground state.", "The crystal's relaxation began in space group Fd-3m with 22 atoms in the primitive cell, and didn't keep that symmetry."]}, "run_times": {"this_property": ["r²SCAN+U single point, 84 runs (spin-polarised): from 25 s (22 atoms, 6×6×6 k-mesh) to 6.6 min (44 atoms, 108 k-points) on 16 vCPUs (AMD EPYC), summing to 5.5 h.", "PBEsol+U single point, 4 runs (22 atoms, 3×3×3 k-mesh, spin-polarised): from 10 s (light settings) to 13 s on 4 vCPUs (AMD EPYC), summing to 47 s.", "PBEsol+U single point (22 atoms, 6×6×6 k-mesh, spin-polarised): 17 s on 16 vCPUs (AMD EPYC).", "PBEsol+U search for the lowest filling of the orbitals, 2 runs (22 atoms, 2×2×2 k-mesh, spin-polarised, light settings): 9 s to 1.9 min each on 4 vCPUs (AMD EPYC).", "PBEsol+U relaxation, 2 runs (22 atoms, spin-polarised): 15 s (5×5×5 k-mesh, 2 steps) and 22 s (4×4×4 k-mesh, 8 steps) on 16 vCPUs (AMD EPYC).", "PBEsol+U single point with band energies, 3 runs (22 atoms, 5×5×5 k-mesh, spin-polarised): from 11 s (bands at 17 k-points) to 25 s (bands at 84 k-points) on 16 vCPUs (AMD EPYC), summing to 48 s.", "PBEsol+U DFPT permittivity and Born charges with their ground state (22 atoms, 75 k-points, 144-point k-mesh for the field's response in a reduced basis, spin-polarised): 7.5 min on 16 vCPUs (AMD EPYC).", "phonopy, phonon spectrum and thermal properties from given force constants (22 atoms): 11 s on 4 vCPUs (AMD EPYC).", "phonopy, phonon density of states from given force constants (22 atoms): 6 s on 4 vCPUs (AMD EPYC).", "phonopy, phonon dispersion from given force constants (22 atoms): 2 s on 4 vCPUs (AMD EPYC).", "Together these used 91 vCPU-hours."]}}